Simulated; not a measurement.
{"formula": "Eu2O3", "space_group": "P-3m1", "property": "effective masses", "method": {"name": "r²SCAN without spin–orbit coupling or phonons, as the bare bands' conductivity masses, averaged over each edge's carriers at 300 K", "program": "The DFT code and BoltzTraP2 26.3.1", "known_error": "We have no test on magnets or on bands as narrow as its electrons', whose masses depend strongly on the functional, and whose real carriers often hop as small polarons."}, "notes": ["A carrier's mass is the harmonic mean over directions.", "The distance to the next band is the least at one k-point, among the states within 0.1 eV of the edge.", "A density-of-states mass is that of one band with both spins which would hold as many carriers.", "Spin–orbit coupling on its heavy atoms can change the masses markedly.", "The moments are held in their order, which a real crystal may have lost at 300 K. Another order, even of nearly the same energy, can halve or double a heavy mass.", "Values are capped at 50 mₑ. A heavier mass is only rough, and the interpolation's noise can make it far too light.", "The remaining notes are on the crystal's structure and ground state.", "A real form can lie above another if it is made at high pressure or temperature. DFT can also misrank two forms, as r²SCAN puts rutile above anatase, and hcp Co above bcc.", "r²SCAN puts Eu's filled 4f levels too high, which narrows the gap of a compound of divalent Eu or closes it, and its volume can be 5% too small. It also binds trivalent Eu too weakly, by about 0.6 eV for each Eu atom beyond its usual error, in our test against measurement.", "Beside the open 4f shell of trivalent Ce, Eu or Yb, the gap in r²SCAN usually opens at the 4f levels, and was 4 to 8 times too narrow in our tests on five oxides.", "r²SCAN can choose the wrong magnetic order, or give one to a crystal that really has none."], "caution": "Some of these results are doubtful; see the notes after them.", "values": {"electron_mass_mₑ": 18, "electron_masses_by_direction_mₑ": {"in the ab plane": 14, "along c": "over 50"}, "electron_density_of_states_mass_mₑ": 11, "effective_density_of_conduction_states_at_300_K_per_cm3": 8.9e+20, "conduction_bottom_at": "A", "distance_to_the_next_conduction_band_of_its_spin_eV": 0.29, "distance_to_the_conduction_bottom_of_the_other_spin_eV": 3.65, "hole_mass_mₑ": 2.8, "hole_masses_by_direction_mₑ": {"in the ab plane": 2.6, "along c": 3.7}, "hole_density_of_states_mass_mₑ": 4.6, "effective_density_of_valence_states_at_300_K_per_cm3": 2.5e+20, "valence_top_at": "Γ", "distance_to_the_next_valence_band_of_its_spin_eV": 0.0, "distance_to_the_valence_top_of_the_other_spin_eV": 1.03}, "structure": {"cell": {"a": 3.765, "c": 5.84}, "sites": [["Eu", "2d", "1/3", "2/3", 0.2438], ["O", "1a", 0, 0, 0], ["O", "2d", "1/3", "2/3", 0.6494]], "relaxed_in": "r²SCAN", "starting_structure": "a calculated one from the Materials Project"}, "ground_state": {"method": "r²SCAN", "program": "dft", "energy_above_hull_meV_per_atom": 26, "magnetic_order": "ferromagnetic"}, "notes_on_the_results": {"notes": ["Electrons, whose edge lies at A: 13.8 mₑ in the ab plane and 51 along c, with a harmonic mean of 18.2. Their density-of-states mass, that of one band with both spins which would hold as many carriers as all their valleys do, is 10.8 mₑ. At the edge's own wavevector, the next band of its spin lies 0.39 eV higher. Among the states within 0.1 eV of the edge, that vertical distance falls to about 0.29 eV. The other spin's edge lies about 3.65 eV higher.", "Three bands of one spin meet at the valence top.", "The gap of these bands, 0.17 eV, is well under HSE06's, 3.03, so their edges may be other states than the real ones, or have other shapes.", "The remaining notes are on the crystal's structure and ground state.", "The crystal lies 26 meV per atom above another structure of this formula, a measured one (COD 2300536) in space group Ia-3.", "Its Eu has a moment of about 6 μB, which marks it as trivalent, or nearly so. The real trivalent ion has no moment in its ground state, since its orbital moment, which is left out here, cancels its spin. r²SCAN also puts its one empty majority-spin 4f level at or just above the Fermi level, which closes any real gap or makes it far too narrow."]}, "run_times": {"this_property": ["r²SCAN single point with band energies, 3 runs (5 atoms, 800 k-points, spin-polarised): from 19 s (bands at 94 k-points) to 22 s (bands at 184 k-points) on 4 vCPUs (AMD EPYC), summing to 63 s.", "r²SCAN single point with band energies, 2 runs (5 atoms, 800 k-points, bands at 320 k-points, spin-polarised): 10 to 14 s each on 16 vCPUs (AMD EPYC).", "BoltzTraP2, band interpolation and Boltzmann transport (5 atoms, 5 bands, 417 irreducible k-points): 13 s on 4 vCPUs (AMD EPYC).", "Together these used 11 vCPU-minutes."]}}